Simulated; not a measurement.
{"formula": "CeNi2Sb2", "space_group": "P4/nmm", "property": "orbital make-up of the electronic states", "method": {"name": "r²SCAN, with Löwdin's projections of the states", "program": "our DFT code", "known_error": "In our tests on 61 crystals, our DFT code and VASP agreed within 0.05 eV on a centre and 1 point on a share nine times in ten, but another choice of orbitals often changes a share by 10 to 60% of itself, and typically moves a centre by 0.1 eV, or by 0.3 for an early metal's d and 0.7 for a metal's p."}, "notes": ["Our DFT code projects the states on free atoms' orbitals, made orthogonal by Löwdin's method, and our own script averages over energy, so counts and shares are approximate.", "A shell's centre is the mean energy of the middle 80% of its filled states, over all its element's atoms, and its marks are the means around their 10% and 90% points. Its count includes its share of the bonds, so a formally empty shell has one too.", "Energies are from the Fermi level, and states are counted down to −12 eV, or −17 for Ce 5d, Sb 5s and Sb 5p. A shell may have gaps between its marks, so its centre is a mean and needn't be a level. Weight in a distant band can pull a mark far out, and the centre too.", "Densities of states are of both spins, and are converged to about 5%, except beside narrow peaks and in dips. Those at the Fermi level are averaged over about 0.1 eV, so beside a steep edge they take in its tail.", "The rest of the states lies in shells that aren't named, such as most elements' outer s, or in no orbital, as between the atoms. Most metals' empty p shells aren't projected on, so their neighbours' counts and shares take in part of that weight.", "The d shell of Ce is wide enough to take in part of the neighbours' states, so its weight in the filled states and at the Fermi level can be too high.", "These states are calculated without spin–orbit coupling, which would split Ce 4f and Sb 5p.", "The remaining notes are on the crystal's structure and ground state.", "r²SCAN leaves the 4f electron of trivalent Ce at the Fermi level, which can make an insulator a metal. A partly filled 4f shell has several states in r²SCAN, and a calculation can end in one that is up to 0.1 eV per atom above the lowest.", "r²SCAN can give a metal moments that are too large, or that the real one lacks, and can choose the wrong order."], "caution": "The crystal's structure or ground state is in some doubt; see the notes after the results.", "structure": {"origin_choice": 2, "cell": {"a": 4.48, "c": 9.905}, "sites": [["Ce", "2c", 0.25, 0.25, 0.2387], ["Ni", "2a", 0.75, 0.25, 0], ["Ni", "2c", 0.25, 0.25, 0.6206], ["Sb", "2b", 0.75, 0.25, 0.5], ["Sb", "2c", 0.25, 0.25, 0.8733]], "relaxed_in": "r²SCAN", "starting_structure": "a calculated one from the Materials Project"}, "values": {"filled_shells": {"Ce 5d": {"electrons_per_atom": 2.3, "centre_eV": -2.79, "lower_mark_eV": null, "upper_mark_eV": -0.5}, "Ce 4f": {"electrons_per_atom": 1.2, "centre_eV": -0.44, "lower_mark_eV": -1.8, "upper_mark_eV": -0.1}, "Ni 3d": {"electrons_per_atom": 9.0, "centre_eV": -1.96, "lower_mark_eV": -3.5, "upper_mark_eV": -0.9}, "Sb 5s": {"electrons_per_atom": 1.6, "centre_eV": -10.09, "lower_mark_eV": -11.7, "upper_mark_eV": -5.4}, "Sb 5p": {"electrons_per_atom": 3.5, "centre_eV": -3.82, "lower_mark_eV": -6.2, "upper_mark_eV": -1.2}}, "states_at_the_fermi_level_per_eV_per_atom": 0.49, "mean_states_per_eV_per_atom_in_ranges_from_the_fermi_level": {"−1.5 to 0 eV": 1.01, "−0.3 to 0 eV": 0.8, "0 to 0.3 eV": 0.45, "0 to 1.5 eV": 1.26}, "shares_at_the_fermi_level_percent": {"Ni 3d": 36, "Ce 4f": 22, "Sb 5p": 19, "Ce 5d": 15, "Sb 5s": 2, "the rest": 5}, "states_at_the_fermi_level_per_eV_per_atom_of_its_element": {"Ce 5d": 0.37, "Ce 4f": 0.55, "Ni 3d": 0.44, "Sb 5s": 0.027, "Sb 5p": 0.24}}, "ground_state": {"method": "r²SCAN", "program": "our DFT code", "energy_above_hull_meV_per_atom": 0, "magnetic_order": "antiferromagnetic", "kind_of_order_is_decided_in_this_method": false}, "notes_on_the_results": {"notes": ["Part of Ce 5d lies far down, among the s bands, which pull its lower mark down to −8.3 eV, so that isn't given as a value.", "Within 1.5 eV of the Fermi level the density of states, per eV and atom and averaged over about 0.1 eV, is highest (4.51) at the upper end of that range. Within 1.5 eV of the Fermi level it is lowest (0.41) at +0.30 eV.", "The remaining notes are on the crystal's structure and ground state.", "The magnetic order is undecided, since the lowest states are too close to rank with confidence.", "In its magnetic order, a distortion strains the crystal by up to 0.5% and shifts atoms by up to 0.02 Å, which is averaged out in the structure that is given."]}, "run_times": {"this_property": ["Our DFT code, r²SCAN single point with density of states (20 atoms, 128 k-points, 840-point k-mesh for the density of states, spin-polarised): 7.2 min on 16 vCPUs (AMD EPYC)."]}}